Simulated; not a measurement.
{"property": "formation energy and charge levels of a defect in a 2D semiconductor or insulator", "host": "monolayer WSe₂ (2H) under 2% biaxial compression", "formula": "WSe2", "defect": "Fe on a site of W", "symbol": "Fe_W", "series": ["Atoms on a site of W, in monolayer WSe₂ under 2% biaxial compression, with what is put in changing", "Fe_W in monolayer WSe₂, with the biaxial strain changing"], "method": "Plane-wave PAW DFT in our DFT code, on a free-standing monolayer that repeats only in its plane, with no symmetry and no vibrations. r²SCAN+rVV10 made 77 rough relaxations in a cell of 48 sites at one k-point, from different sites, remade bonds, random moves and net spins, and from the lowest neutral shapes among 120 relaxations in a learned potential. The search had no starts from the learned potential PET-MAD. In 3,051 other cases its starts gave a neutral form over 0.1 eV (4% of a typical gap) below the other first starts' in 1.0%, and such a form of another defect in 2.4%. That test covered only neutral states. r²SCAN+rVV10 relaxed the lowest few at each charge in the main cell of 108 sites at Γ, and HSE06, which has no dispersion here, relaxed the lowest few of those, and each charge's shape at the next. r²SCAN+rVV10 also tried HSE06's lowest. rev-vdW-DF2 relaxed only r²SCAN+rVV10's lowest, or failing that HSE06's. Each of these three functionals has its own lattice, which is strained and held. Forces were brought under 0.025 eV/Å. The charges from −2 to +2 were tried. The screened hybrid is a single point on HSE06's structure. It is r²SCAN with a share of exact exchange that follows the sheet's calculated screening, from 7% at short range to 100% at long range. Spin–orbit coupling is only in the values that name it, which are single points with any moment along the normal. Each listed charge's lowest state in the main cell was tested by our DFT code's search for lower electronic states. A charged cell is corrected to a lone defect by our own form of the dielectric-slab correction (after Komsa and others, Phys. Rev. X 4, 031044), with r²SCAN+rVV10's static polarisabilities and the far atoms' potentials.", "lab_check_and_known_error": "This kind missed its lab check for levels, sites and ionisation energies, and passed it for the type of doping. The levels were measured by tunnelling in Mo and W dichalcogenides on substrates, while these sheets are free, and are themselves uncertain by 0.1 to 0.35 eV. With spin–orbit shifts added, HSE06's one-electron levels missed 21 measured depths by 0.30 eV on average (14% of the gap, against a mark of 10%), mostly by being shallower, and ordered 87% of clearly different pairs rightly. Its charge transition levels missed 12 by 0.29 eV (15%), the screened hybrid's by 0.27 (14%), and both ordered only 55% rightly. HSE06 had the measured type of doping in 24 of 26 cases, and the site, shape or spin in 10 of 14, some of them measured on thicker crystals, and two hosts' ionisation energies missed by 3% on average. Before doubtful measurements were set aside those were 25 of 29, 10 of 15 and, for three hosts, 6%. No formation energy was checked against a measurement. In r²SCAN+rVV10, and mostly in Mo and W dichalcogenides, a cell about twice as large moved formation energies and levels by 0.02 eV on average (under 1% of the mean energy or gap), though a shallow carrier's can move by 0.2. In that functional VASP repeated 49 formation energies to 0.02 eV on average (0.7% of their mean size), and 99 levels to under 0.01 eV (0.3% of the gap). In 59 cases from across this kind, a search with three times the starts found an HSE06 state that was over 0.1 eV lower (4% of a typical gap) at 10 of 195 charges, by up to 0.85 eV, though at none in a Mo or W dichalcogenide.", "definitions": "A defect counts as named while its guests stay near their sites and no other atom leaves its own by most of a bond. Other defects of the same atoms, such as swaps, weren't searched in full. Charge transition levels are thermodynamic, between the lowest shapes and spins found at each charge, and include the weakly screened energy of charging a sheet in vacuum. Of the band gaps, only the screened hybrid's and G₀W₀'s have that energy too, so a level just beyond another method's edge (a negative depth) can be inside a free sheet's gap. The screened hybrid's depths can be a few tenths of an eV too large, as its gap is mostly wider than G₀W₀'s and lacks spin–orbit coupling. A substrate or a dielectric would narrow the gap, and make donors and acceptors shallower. A carrier spreads over the cell if its mean weight on the outer half of the atoms is over 60% of that on all. A charge that is only such a carrier isn't counted, and a method that doesn't hold a charge has no value for its levels. A defect that is positive at mid-gap acts as a donor, and one that is negative as an acceptor, while a neutral one may still be a deep trap. There two charges are given where a level lies within 0.1 eV, and a neutral defect's spread carrier counts as given up. The screening length is 2π times the in-plane polarisability. One-electron levels are Kohn–Sham eigenvalues above that method's valence band, aligned by the far atoms with no charge correction. They're among the ten bands on either side of the last filled one, less those that spread over the cell. Without spin or spin–orbit coupling each holds two electrons. HSE06's solid reservoirs have r²SCAN+rVV10's cells, which are scaled to its own minimum unless they hold layers, chains or molecules. In a limit that is rich in one of the host's elements, the monolayer sets the other's, and no further compound is considered. A method in which the monolayer is unstable against its elements has no such limits. Heights count from the bent sheet, and nearest atoms are in Å from the defect's middle, with z along the normal. Moments are Hirshfeld's. A small v is a vacancy.", "notes": ["The functionals differ over magnetic metals, and HSE06 suits them least, so formation energies from metallic Fe are less sure, though the levels don't rest on that. In HSE06, r²SCAN+rVV10 and rev-vdW-DF2 that metal has 2.9, 2.6 and 2.1 μB, and a cohesion of 3.3, 4.9 and 5.0 eV an atom.", "Fe_W(+2) has opposed moments in HSE06, which favours them, so it may be a broken-symmetry stand-in for the true spin state. Its largest moment is 2.4 μB there, and 0.0 in r²SCAN+rVV10.", "Fe_W(+1) has opposed moments in HSE06, which favours them, so it may be a broken-symmetry stand-in for the true spin state. Its largest moment is 2.9 μB there, and 1.1 in r²SCAN+rVV10.", "Fe_W(0) has opposed moments in HSE06, which favours them, so it may be a broken-symmetry stand-in for the true spin state. Its largest moment is 3.4 μB there, and 1.6 in r²SCAN+rVV10.", "Fe_W(-2) ended with other moments in rev-vdW-DF2 than it started with."], "host_values": {"lattice_constants_Å": {"HSE06": [3.221], "r²SCAN+rVV10": [3.233], "rev-vdW-DF2": [3.238]}, "bonds_in_HSE06_Å": {"W–Se": [2.51]}, "band_gap_eV": {"HSE06": 2.15, "screened hybrid": 2.67, "r²SCAN+rVV10": 1.77, "rev-vdW-DF2": 1.55, "r²SCAN+rVV10 with spin–orbit coupling": 1.42}, "valence_band_from_the_vacuum_eV": {"HSE06": -5.4, "screened hybrid": -5.7, "r²SCAN+rVV10": -5.26, "rev-vdW-DF2": -5.24, "r²SCAN+rVV10 with spin–orbit coupling": -5.03}, "static_screening_length_in_r²SCAN+rVV10_Å": 43.5, "formation_energy_eV_per_formula_unit": {"HSE06": -1.9, "r²SCAN+rVV10": -1.58, "rev-vdW-DF2": -1.44}}, "formation_energy_when_neutral_eV": {"from bcc Fe and bcc W": {"HSE06": 2.87, "r²SCAN+rVV10": 2.67, "rev-vdW-DF2": 2.15}, "on the two limits": "They are lower bounds, since a guest's own compounds with the host's elements may form first, which can raise them by several eV.", "W-rich, with Fe from bcc Fe": {"HSE06": 2.87, "r²SCAN+rVV10": 2.67, "rev-vdW-DF2": 2.15}, "Se-rich, with Fe from bcc Fe": {"HSE06": 0.96, "r²SCAN+rVV10": 1.09, "rev-vdW-DF2": 0.71}}, "charge_with_the_Fermi_level_at_mid_gap": {"HSE06": "0", "screened hybrid": "0", "r²SCAN+rVV10": "0", "rev-vdW-DF2": "0"}, "charges_stable_within_the_gap": {"HSE06": [1, 0, -1], "screened hybrid": [1, 0, -1, -2]}, "charge_transition_levels": [{"transition": "(+2/+1)", "from_the_vacuum_eV": {"HSE06": -6.04, "screened hybrid": -5.88, "r²SCAN+rVV10": -5.83, "rev-vdW-DF2": -5.78, "r²SCAN+rVV10 with spin–orbit coupling": -5.8}, "above_the_valence_band_eV": {"HSE06": -0.63, "screened hybrid": -0.18, "r²SCAN+rVV10": -0.56, "rev-vdW-DF2": -0.54, "r²SCAN+rVV10 with spin–orbit coupling": -0.77}, "below_the_conduction_band_eV": {"HSE06": 2.78, "screened hybrid": 2.85, "r²SCAN+rVV10": 2.33, "rev-vdW-DF2": 2.09, "r²SCAN+rVV10 with spin–orbit coupling": 2.19}}, {"transition": "(+1/0)", "from_the_vacuum_eV": {"HSE06": -5.26, "screened hybrid": -5.11, "r²SCAN+rVV10": -4.96, "rev-vdW-DF2": -4.87, "r²SCAN+rVV10 with spin–orbit coupling": -4.94}, "above_the_valence_band_eV": {"HSE06": 0.15, "screened hybrid": 0.59, "r²SCAN+rVV10": 0.31, "rev-vdW-DF2": 0.36, "r²SCAN+rVV10 with spin–orbit coupling": 0.09}, "below_the_conduction_band_eV": {"HSE06": 2.0, "screened hybrid": 2.07, "r²SCAN+rVV10": 1.46, "rev-vdW-DF2": 1.18, "r²SCAN+rVV10 with spin–orbit coupling": 1.33}}, {"transition": "(0/-1)", "from_the_vacuum_eV": {"HSE06": -4.11, "screened hybrid": -4.11, "r²SCAN+rVV10": -4.0, "rev-vdW-DF2": -3.85, "r²SCAN+rVV10 with spin–orbit coupling": -4.0}, "above_the_valence_band_eV": {"HSE06": 1.29, "screened hybrid": 1.59, "r²SCAN+rVV10": 1.26, "rev-vdW-DF2": 1.39, "r²SCAN+rVV10 with spin–orbit coupling": 1.03}, "below_the_conduction_band_eV": {"HSE06": 0.86, "screened hybrid": 1.08, "r²SCAN+rVV10": 0.51, "rev-vdW-DF2": 0.16, "r²SCAN+rVV10 with spin–orbit coupling": 0.39}}, {"transition": "(-1/-2)", "from_the_vacuum_eV": {"HSE06": -3.22, "screened hybrid": -3.22, "r²SCAN+rVV10": -3.22, "rev-vdW-DF2": -3.05, "r²SCAN+rVV10 with spin–orbit coupling": -3.21}, "above_the_valence_band_eV": {"HSE06": 2.18, "screened hybrid": 2.48, "r²SCAN+rVV10": 2.05, "rev-vdW-DF2": 2.19, "r²SCAN+rVV10 with spin–orbit coupling": 1.81}, "below_the_conduction_band_eV": {"HSE06": -0.03, "screened hybrid": 0.19, "r²SCAN+rVV10": -0.28, "rev-vdW-DF2": -0.64, "r²SCAN+rVV10 with spin–orbit coupling": -0.39}}], "agreement_of_the_methods": "HSE06, r²SCAN+rVV10 and rev-vdW-DF2 agree on the sign of the formation energy from the elements, and span 0.72 eV, or 25% of the largest. HSE06, screened hybrid, r²SCAN+rVV10 and rev-vdW-DF2 agree on its charge at mid-gap. From the vacuum, the 4 functionals' (+2/+1) levels span 0.26 eV, or 12% of HSE06's gap. From the vacuum, the 4 functionals' (+1/0) levels span 0.39 eV, or 18% of HSE06's gap. From the vacuum, the 4 functionals' (0/-1) levels span 0.26 eV, or 12% of HSE06's gap. From the vacuum, the 4 functionals' (-1/-2) levels span 0.17 eV, or 8% of HSE06's gap.", "states": [{"charge": 2, "method": "HSE06", "net_spin_μB": 0, "structure": "One Fe lies on a site of W, with 6 Se at 2.43 Å and 6 W at 3.26 Å.", "largest_moments_μB": ["Fe 2.36", "W -0.19", "W -0.19", "W -0.19", "W -0.18", "W -0.18", "W -0.18"], "Bader_charges_e": ["Fe +0.66"], "one_electron_levels_in_the_gap_eV": {"HSE06": ["0.81 (×2): up, empty, 73% on Se, 19% on Fe, 8% on W", "0.86 (×3): up, empty, 57% on W, 37% on Se, 5% on Fe", "1.24: down, empty, 42% on Fe, 35% on W, 23% on Se", "1.73 (×2): down, empty, 47% on Fe, 29% on Se, 24% on W", "1.99: down, empty, 55% on W, 45% on Se"], "r²SCAN+rVV10 with spin–orbit coupling": ["0.32 (×2): empty", "0.47 (×2): empty", "0.57 (×2): empty", "1.00 (×4): empty"]}, "charge_correction_eV": 3.03, "nearest_atoms": ["Fe 0.00 0.00 0.00", "Se -1.57 -0.91 1.61", "Se -1.57 -0.91 -1.61", "Se 0.00 1.82 1.61", "Se 0.00 1.82 -1.62", "Se 1.57 -0.91 1.62", "Se 1.58 -0.91 -1.62", "W -1.63 -2.82 0.00", "W 1.63 2.82 0.00", "W -3.26 0.00 0.00", "W -1.63 2.82 0.00", "W 3.26 0.00 0.00", "W 1.63 -2.82 0.00"]}, {"charge": 1, "method": "HSE06", "net_spin_μB": 1, "structure": "One Fe lies 0.06 Å sideways from a site of W, with 6 Se at 2.44 (×4) and 2.56 (×2) Å and 6 W at 3.22 (×2), 3.24 (×2) and 3.31 (×2) Å.", "largest_moments_μB": ["Fe 2.93", "W -0.24", "W -0.24", "W -0.24", "W -0.24", "W -0.22", "W -0.22"], "Bader_charges_e": ["Fe +0.82"], "one_electron_levels_in_the_gap_eV": {"HSE06": ["0.11: up, filled, 79% on Se, 11% on Fe, 10% on W", "0.84: up, empty, 74% on Se, 17% on Fe, 8% on W", "1.00: up, empty, 56% on W, 39% on Se, 5% on Fe", "1.06: up, empty, 56% on W, 39% on Se, 5% on Fe", "1.09: up, empty, 60% on W, 35% on Se", "1.86: down, empty, 47% on Fe, 27% on Se, 27% on W", "2.01: down, empty, 50% on W, 44% on Se, 6% on Fe", "2.06: down, empty, 43% on Se, 40% on W, 17% on Fe", "2.10: down, empty, 42% on Se, 39% on W, 19% on Fe"], "r²SCAN+rVV10 with spin–orbit coupling": ["0.12: filled", "0.49: empty", "0.66: empty", "0.70: empty", "0.80: empty", "0.90: empty", "0.96: empty", "1.02: empty", "1.37: empty"]}, "charge_correction_eV": 0.75, "nearest_atoms": ["Fe 0.00 0.00 0.00", "Se 1.58 -0.87 -1.64", "Se 1.57 -0.87 1.64", "Se -1.58 -0.88 -1.64", "Se -1.58 -0.87 1.64", "Se 0.00 1.95 -1.67", "Se 0.00 1.95 1.67", "W 1.63 -2.77 0.00", "W -1.64 -2.77 0.00", "W 3.24 0.05 0.00", "W -3.24 0.05 0.00", "W -1.61 2.90 0.00", "W 1.61 2.90 0.00"], "next_states_found": [{"higher_by_eV": {"HSE06": 0.17}, "net_spin_μB": 1, "structure": "One Fe lies 0.10 Å sideways from a site of W, with 6 Se at 2.40 (×2) and 2.43 (×4) Å and 6 W at 3.18 (×2), 3.24 (×2) and 3.36 (×2) Å. Its moments are opposed (a broken-symmetry state), so this isn't a true gap between multiplets."}, {"higher_by_eV": {"HSE06": 0.61}, "net_spin_μB": 3, "structure": "One Fe lies 0.18 Å sideways from a site of W, with 6 Se at 2.40 (×4) and 2.47 (×2) Å and 6 W at 3.10 (×2), 3.32 (×2) and 3.44 (×2) Å."}]}, {"charge": 0, "method": "HSE06", "net_spin_μB": 2, "structure": "One Fe lies on a site of W, with 6 Se at 2.52 Å and 6 W at 3.26 Å.", "largest_moments_μB": ["Fe 3.38", "W -0.27", "W -0.27", "W -0.27", "W -0.27", "W -0.27", "W -0.27"], "Bader_charges_e": ["Fe +0.97"], "one_electron_levels_in_the_gap_eV": {"HSE06": ["0.26 (×2): up, filled, 79% on Se, 11% on Fe, 10% on W", "1.20 (×2): up, empty, 56% on W, 40% on Se", "1.33: up, empty, 60% on W, 36% on Se"], "r²SCAN+rVV10 with spin–orbit coupling": ["0.29: filled", "0.35: filled", "0.78: empty", "0.90: empty", "1.00: empty", "1.04: empty", "1.22: empty", "1.30: empty"]}, "nearest_atoms": ["Fe 0.00 0.00 0.00", "Se 1.63 -0.94 -1.67", "Se -1.63 -0.94 1.67", "Se 0.00 1.89 1.67", "Se 0.00 1.89 -1.68", "Se -1.64 -0.94 -1.68", "Se 1.64 -0.95 1.68", "W 1.61 2.83 0.00", "W -1.61 2.83 0.00", "W 1.65 -2.81 0.00", "W 3.26 -0.03 0.00", "W -3.26 -0.03 0.00", "W -1.65 -2.81 0.00"], "next_states_found": [{"higher_by_eV": {"HSE06": 0.24}, "net_spin_μB": 2, "structure": "One Fe lies on a site of W, with 6 Se at 2.44 (×4) and 2.55 (×2) Å and 6 W at 3.21 (×2), 3.25 (×2) and 3.31 (×2) Å. Its moments are opposed (a broken-symmetry state), so this isn't a true gap between multiplets."}, {"higher_by_eV": {"HSE06": 0.37}, "net_spin_μB": 4, "structure": "One Fe lies 0.20 Å sideways from a site of W, with 6 Se at 2.46 (×2) and 2.56 (×4) Å and 6 W at 3.09 (×2), 3.25 (×2) and 3.47 (×2) Å."}]}, {"charge": -1, "method": "HSE06", "net_spin_μB": 3, "structure": "One Fe lies 0.08 Å sideways from a site of W, with 6 Se at 2.51 (×2) and 2.53 (×4) Å and 6 W at 3.21 (×2), 3.24 (×2) and 3.33 (×2) Å.", "largest_moments_μB": ["Fe 3.44", "W -0.28", "W -0.28", "W -0.24", "W -0.24", "Se 0.08", "Se 0.08"], "Bader_charges_e": ["Fe +1.00"], "one_electron_levels_in_the_gap_eV": {"HSE06": ["0.36: up, filled, 78% on Se, 11% on Fe, 10% on W", "0.46: up, filled, 80% on Se, 10% on Fe, 10% on W", "0.68: up, filled, 57% on W, 39% on Se", "1.40 (×2): up, empty, 56% on W, 40% on Se", "0.13: down, filled, 61% on W, 30% on Se, 9% on Fe", "0.29: down, filled, 57% on W, 30% on Se, 13% on Fe"], "r²SCAN+rVV10 with spin–orbit coupling": ["0.14: filled", "0.49 (×2): filled", "0.54: filled", "0.87: empty", "0.92: empty"]}, "charge_correction_eV": 0.8, "nearest_atoms": ["Fe 0.00 0.00 0.00", "Se 1.60 -1.02 -1.67", "Se 1.60 -1.02 1.67", "Se -1.60 -1.02 1.67", "Se -1.60 -1.02 -1.67", "Se 0.00 1.86 1.69", "Se 0.00 1.86 -1.69", "W -1.60 2.78 0.00", "W 1.60 2.78 0.00", "W 3.24 -0.13 0.00", "W -3.24 -0.13 0.00", "W 1.59 -2.93 0.00", "W -1.59 -2.93 0.00"], "next_states_found": [{"higher_by_eV": {"HSE06": 0.24}, "net_spin_μB": 3, "structure": "One Fe lies 0.06 Å sideways from a site of W, with 6 Se at 2.41 (×2), 2.48 (×2) and 2.52 (×2) Å and 6 W at 3.19 (×2), 3.30 (×3) and 3.31 Å."}, {"higher_by_eV": {"HSE06": 0.38}, "net_spin_μB": 5, "structure": "One Fe lies 0.18 Å sideways from a site of W, with 6 Se at 2.46 (×2) and 2.56 (×4) Å and 6 W at 3.08, 3.15, 3.24, 3.29 and 3.46 (×2) Å."}]}, {"charge": -2, "method": "HSE06", "net_spin_μB": 4, "structure": "One Fe lies 0.07 Å sideways from a site of W, with 6 Se at 2.52 Å and 6 W at 3.20 (×2), 3.29 (×2) and 3.31 (×2) Å.", "largest_moments_μB": ["Fe 3.52", "W -0.25", "W -0.25", "Se 0.12", "Se 0.12", "Se 0.09", "Se 0.09"], "Bader_charges_e": ["Fe +1.04"], "one_electron_levels_in_the_gap_eV": {"HSE06": ["0.53: up, filled, 78% on Se, 11% on Fe, 10% on W", "0.63: up, filled, 80% on Se, 11% on Fe, 10% on W", "0.83: up, filled, 55% on W, 41% on Se", "0.89: up, filled, 58% on W, 38% on Se", "1.56: up, empty, 54% on W, 42% on Se", "0.19: down, filled, 51% on W, 33% on Se, 16% on Fe", "0.41: down, filled, 57% on W, 31% on Se, 12% on Fe", "0.46: down, filled, 50% on W, 32% on Se, 18% on Fe"], "r²SCAN+rVV10 with spin–orbit coupling": ["0.16: filled", "0.32: filled", "0.64 (×3): filled", "0.73: filled", "1.02: empty"]}, "charge_correction_eV": 3.16, "nearest_atoms": ["Fe 0.00 0.00 0.00", "Se 1.64 -0.95 1.67", "Se 1.65 -0.95 -1.67", "Se 0.08 1.87 1.68", "Se 0.08 1.87 -1.68", "Se -1.58 -1.01 1.68", "Se -1.58 -1.01 -1.68", "W -1.50 2.82 0.00", "W -3.20 -0.11 0.00", "W 3.31 -0.01 0.00", "W 1.67 -2.86 0.00", "W 1.72 2.80 0.00", "W -1.56 -2.89 0.00"], "next_states_found": [{"higher_by_eV": {"HSE06": 0.35}, "net_spin_μB": 6, "structure": "One Fe lies 0.16 Å sideways from a site of W, with 6 Se at 2.46 (×2) and 2.57 (×4) Å and 6 W at 3.12 (×2), 3.27 (×2) and 3.46 (×2) Å."}]}], "run_times": ["r²SCAN+rVV10 single point in our DFT code (48 atoms): 22 s on 4 vCPUs (AMD EPYC).", "r²SCAN+rVV10 rough relaxations of the search, up to eight in turn, in our DFT code, 21 runs (48 atoms): 58 to 1,511 s each on 4 vCPUs (AMD EPYC 9755).", "relaxations with a learned potential, and not DFT (48 atoms): 7 s on one shared H100.", "r²SCAN+rVV10 single point in our DFT code, 7 runs (108 atoms): 49 to 226 s each on 16 vCPUs (AMD EPYC, AMD EPYC 9755, Intel Xeon 6975P-C).", "r²SCAN+rVV10 relaxation in our DFT code, 15 runs (108 atoms): 125 to 431 s each on 16 vCPUs (AMD EPYC 9755, Intel Xeon 6975P-C).", "HSE06 single point in our DFT code (108 atoms): 206 s on 16 vCPUs (Intel Xeon).", "HSE06 relaxation in our DFT code, 17 runs (108 atoms): 14 to 48 s each on one H100.", "HSE06 search for a lower electronic state in our DFT code, 5 runs (108 atoms): 49 to 94 s each on one H100.", "r²SCAN+rVV10 search for a lower electronic state in our DFT code, 6 runs (108 atoms): 510 to 1,902 s each on 16 vCPUs (AMD EPYC 9755, Intel Xeon 6975P-C).", "screened hybrid single point in our DFT code (108 atoms): 33 s on one H100.", "screened hybrid single point with a search for a lower electronic state in our DFT code, 5 runs (108 atoms): 132 to 182 s each on one H100.", "rev-vdW-DF2 single point in our DFT code (108 atoms): 39 s on 16 vCPUs (Intel Xeon).", "rev-vdW-DF2 relaxation with a search for a lower electronic state in our DFT code, 5 runs (108 atoms): 109 to 617 s each on 16 vCPUs (AMD EPYC 9755, Intel Xeon 6975P-C).", "r²SCAN+rVV10 spin–orbit single point in our DFT code (108 atoms): 20 s on one H100.", "r²SCAN+rVV10 spin–orbit single point with a search for a lower electronic state in our DFT code, 5 runs (108 atoms): 24 to 82 s each on one H100."]}